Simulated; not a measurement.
{"formula": "ZnBeTe2", "space_group": "Pmn2_1", "property": "Seebeck coefficient against doping and temperature", "of": {"carriers": "electrons"}, "method": {"name": "Boltzmann equation at a constant relaxation time, on HSE06's bands with spin–orbit coupling, as our own script fitted them to its levels and r²SCAN's", "program": "The DFT code and BoltzTraP2 26.3.1", "known_error": "In our only tests with gaps over 1 eV in r²SCAN, on three oxides and TiCoSb, whose gaps reach 2.2 eV, it fell short of all 14 measured coefficients, typically by a third."}, "notes": ["BoltzTraP2 interpolated the bands from 559 k-points that symmetry leaves distinct, and misses further points near the edges by about 1 meV.", "Each mass is that of one parabolic band with as many electrons and the same conductivity or Seebeck coefficient.", "The values without an axis are for grains of all orientations side by side.", "While one sign of carrier conducts, the coefficient depends on how the relaxation time changes with energy, and not on its length. The second set of values has scattering in proportion to the density of states, which in doped crystals missed measurements by more, nearly always falling short, and sometimes had the wrong sign.", "Doping only moves the Fermi level in the static crystal's bands, which is crude at 10²¹ per cm³. Phonon drag and polarons are left out, and whether the crystal can be so doped or so heated isn't calculated.", "The remaining notes are on the crystal's structure and ground state.", "The gap in r²SCAN+rVV10 is typically 20 to 30% too narrow, by our tests.", "With spin–orbit coupling a gap in r²SCAN+rVV10 is usually too narrow, so it needn't be nearer the real one than the gap without."], "caution": "Some of these results are doubtful; see the notes after them.", "structure": {"cell": {"a": 4.121, "b": 7.19, "c": 6.796}, "sites": [["Zn", "2a", 0, 0.0901, 0], ["Be", "2a", 0, 0.4222, 0.4972], ["Te", "2a", 0, 0.1013, 0.3837], ["Te", "2a", 0, 0.4316, 0.8623]], "relaxed_in": "r²SCAN+rVV10", "starting_structure": "a calculated one from the Alexandria database"}, "values": {"net_doping_per_cm3": [1e+18, 1e+19, 1e+20, 1e+21], "seebeck_coefficient_microvolt_per_K": {"300 K": [-535, -344, -184, -58], "600 K": [-661, -464, -273, -107], "900 K": [-718, -520, -325, -144]}, "seebeck_coefficient_with_scattering_by_density_of_states_microvolt_per_K": {"300 K": [-402, -215, -99, -34], "600 K": [-559, -364, -193, -70], "900 K": [-640, -442, -255, -102]}, "seebeck_coefficient_by_axis_microvolt_per_K": {"a": {"300 K": [-526, -337, -182, -71], "600 K": [-673, -476, -287, -129], "900 K": [-741, -543, -348, -167]}, "b": {"300 K": [-538, -346, -183, -49], "600 K": [-654, -457, -264, -93], "900 K": [-705, -507, -311, -128]}, "c": {"300 K": [-540, -350, -191, -72], "600 K": [-675, -478, -287, -116], "900 K": [-731, -533, -337, -149]}}, "conductivity_over_relaxation_time_1e18_per_ohm_m_s": {"300 K": [0.056, 0.55, 5.4, 57], "600 K": [0.055, 0.55, 5.5, 56], "900 K": [0.055, 0.55, 5.5, 55]}, "conductivity_over_relaxation_time_by_axis_1e18_per_ohm_m_s": {"a": {"300 K": [0.048, 0.47, 4.4, 52], "600 K": [0.048, 0.48, 4.8, 56], "900 K": [0.052, 0.52, 5.2, 59]}, "b": {"300 K": [0.11, 1.1, 10, 100], "600 K": [0.1, 1.0, 10, 97], "900 K": [0.1, 1.0, 9.9, 92]}, "c": {"300 K": [0.012, 0.12, 1.2, 15], "600 K": [0.013, 0.13, 1.3, 15], "900 K": [0.014, 0.14, 1.4, 15]}}, "fermi_level_above_the_conduction_band_bottom_eV": {"300 K": [-0.08, -0.02, 0.06, 0.23], "600 K": [-0.24, -0.12, 0.01, 0.21], "900 K": [-0.42, -0.24, -0.05, 0.19]}, "conductivity_mass_in_electron_masses": {"300 K": [0.51, 0.51, 0.53, 0.49], "600 K": [0.51, 0.51, 0.51, 0.5], "900 K": [0.51, 0.51, 0.51, 0.51]}, "seebeck_mass_in_electron_masses": {"300 K": [1.4, 1.4, 1.8, 1.9], "600 K": [1.8, 1.8, 1.9, 2.0], "900 K": [1.9, 1.9, 1.9, 1.9]}, "highest_power_factor_over_relaxation_time_1e10_W_per_m_K2_s": {"300 K": 23, "600 K": 66, "900 K": 110}, "doping_at_that_power_factor_per_cm3": {"300 K": 3e+20, "600 K": 7e+20, "900 K": 1e+21}, "seebeck_coefficient_at_that_power_factor_microvolt_per_K": {"300 K": -110, "600 K": -128, "900 K": -144}, "gap_of_these_bands_eV": 2.31}, "ground_state": {"method": "r²SCAN+rVV10", "program": "dft", "energy_above_hull_meV_per_atom": 24, "magnetic_order": "none"}, "notes_on_the_results": {"notes": ["The bands are r²SCAN's, corrected by a fit to HSE06's own levels at 44 k-points. Near the edges the fit misses a point that is left out of it by about 3 meV, on average.", "The bands have a gap of 2.31 eV, against a gap of 1.91 eV in r²SCAN with spin–orbit coupling.", "Within 0.3 eV of their bottom, the conduction bands have minima at the zone-boundary point k = (0.5, 0.5, 0) (one valley), at a point near k = (0.5, 0.5, 0.35) (2 valleys, in one spin–orbit branch, 0.10 eV higher), at Γ (one valley, 0.12 eV higher), at a point near k = (0, 0.03, 0.38) (2 valleys, 0.19 eV higher) and further off at other points. Here k is in the reciprocal axes of the conventional cell. Valleys with a barrier of under 15 meV between them count as one. Where the coupling parts the spins, a valley that is named for a point may lie beside it.", "The highest power factor is sought among the dopings of 10¹⁷ to 10²¹ per cm³ that give the coefficient the carriers' own sign, and leave the Fermi level within 0.5 eV of the gap. At 900 K it is still rising at one of those limits."]}, "run_times": {"this_property": ["r²SCAN single point, 2 runs (8 atoms): 4 s (54 k-points) and 10 s (180 k-points) on 4 vCPUs (AMD EPYC).", "r²SCAN single point with band energies, 4 runs (8 atoms, 54 k-points): from 6 s (bands at 7 k-points) to 14 s (bands at 78 k-points) on 4 vCPUs (AMD EPYC), summing to 34 s.", "r²SCAN+SOC single point with band energies, 7 runs (8 atoms, 54 k-points): from 10 s (bands at 11 k-points) to 37 s (bands at 150 k-points) on 16 vCPUs (AMD EPYC), summing to 3.0 min.", "r²SCAN+SOC single point with band energies, 2 runs (8 atoms, 54 k-points): 26 s (bands at 10 k-points) and 28 s (bands at 6 k-points) on 4 vCPUs (AMD EPYC).", "Gaussian-process model of a hybrid's correction to the bands, 3 runs: 3 to 5 s each on 4 vCPUs (AMD EPYC), summing to 12 s.", "HSE06+SOC single point with band energies, 2 runs (8 atoms, 24 k-points, light settings): 2.2 min (bands at 19 k-points) and 2.6 min (bands at 15 k-points) on 16 vCPUs (AMD EPYC).", "BoltzTraP2, band interpolation and Boltzmann transport (8 atoms, 16 bands, 559 irreducible k-points): 26 s on 4 vCPUs (AMD EPYC).", "BoltzTraP2, band interpolation and search for valleys (8 atoms, 16 bands, 559 irreducible k-points): 21 s on 4 vCPUs (AMD EPYC).", "Together these used 2.3 vCPU-hours."]}}